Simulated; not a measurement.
{"formula": "CaAg8Al4", "space_group": "I4/mmm", "property": "optical response and colour of a metal", "method": {"name": "r²SCAN", "program": "dft", "known_error": "In our tests on 21 metals, its reflectance near 633 nm missed the measured one by 4 percentage points in the median, but by 19 to 28 in copper, TiN and AuAl₂, and in an earlier test by 38 in VN."}, "notes": ["The spectrum is that of independent particles, without local fields or spin–orbit coupling. The free electrons' damping isn't calculated, but taken as 0.1 eV. The transitions between bands are smeared by 0.1 eV, and their lifetimes, which would smooth peaks and dips, are left out.", "A reflectance is a flat surface's at normal incidence, and the colour is that of its mirror reflection in daylight. They and ε are means over polarisations. The film is free-standing and has that mean ε, and the sunlight is AM1.5G. The sphere is far smaller than the wavelength, and a value for a range is a mean over photon energy.", "r²SCAN puts the filled d bands of Ag too high, so any transitions from them begin too low, in a true metal by some tenths of an eV.", "The lowest plasmon is taken as the first energy at which ε₁ rises through zero with an ε₂ under 2, or under 5 if that zero is sharp. The strongest peak of energy loss can lie far higher."], "values": {"unscreened_plasma_energy_of_free_electrons_eV": 4.83, "least_unscreened_plasma_energy_over_polarisations_eV": 4.62, "polarisation_of_plasmon_and_onset": "along c", "lowest_plasmon_eV": 7.79, "interband_onset_eV": null, "reflectance_percent": {"450 nm": 65, "550 nm": 65, "633 nm": 69, "650 nm": 70}, "permittivity_at_633_nm": {"ε1": -13, "ε2": 17}, "interband_ε2": {"0.5 eV": 101, "0.75 eV": 61, "1 eV": 36, "1.25 eV": 38, "1.5 eV": 30, "2 eV": 16, "3 eV": 8.3, "5 eV": 4.8}, "plasmonic_quality_−ε1/ε2_at_633_nm": 0.77, "colour_CIELAB": {"L*": 85, "a*": 2, "b*": 1, "C*": 3}, "sunlight_absorbed_by_an_opaque_piece_percent": 29, "daylight_through_a_10_nm_film_percent": 26, "width_of_hyperbolic_range_eV": 0.0, "absorption_of_a_small_sphere_in_water_um2_per_um3": {"400 to 700 nm": 18, "700 to 1350 nm": 3.7}, "mean_interband_ε2_from_800_to_2500_nm": 49}, "structure": {"cell": {"a": 9.285, "c": 5.35}, "sites": [["Ca", "2a", 0, 0, 0], ["Ag", "8i", 0.3441, 0, 0], ["Ag", "8j", 0.2811, 0.5, 0], ["Al", "8f", 0.25, 0.25, 0.25]], "relaxed_in": "r²SCAN", "starting_structure": "a calculated one from the Open Quantum Materials Database"}, "ground_state": {"method": "r²SCAN", "program": "dft", "energy_above_hull_meV_per_atom": 0, "magnetic_order": "none"}, "notes_on_the_results": {"notes": ["The free electrons' plasma energy is 4.83 eV (4.6 across c and 5.2 along c). The plasmon is given for light polarised along c, where the crystal conducts best. With the transitions between bands, the lowest plasmon lies at 7.79 eV, where that polarisation's ε₁ rises through zero and ε₂, with the free electrons' part, is 1.9. By axis, the lowest plasmons are: none under 8 eV across c and 7.79 eV along c.", "For light polarised along c, the ε₂ of the transitions between bands is already over 1 at 0.3 eV, the lowest energy that is looked at, so no onset is given. A clear window, in which it stays under 1 just above the plasmon, is looked for only where the plasmon lies under 5 eV.", "At 633 nm, depending on the polarisation, it reflects 68% across c and 72% along c, a contrast of 4 points.", "The absorption of a small sphere of it in water has no strong, clear peak between 0.5 and 5 eV, but rises to 105 μm² per μm³ by 5 eV. The sphere's plasmon needs ε₁ near −3.5 and a small ε₂.", "From 7.80 eV to 8 eV, the highest that is looked at, ε₁ is negative for one polarisation and positive for another. But to count as hyperbolic it has to be larger in size than ε₂ in both, and no such range is 0.05 eV wide. Within that stretch it comes nearest at 7.99 eV, where ε is −0.28 + 2.3i across c and 0.12 + 1.9i along c."]}, "run_times": {"this_property": ["r²SCAN single point with independent-particle optics (13 atoms, 256 k-points, 128-point k-mesh for the optics, 162 bands, k·p interpolation between the k-points): 2.0 min on 4 vCPUs (AMD EPYC)."]}}